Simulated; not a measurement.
{"formula": "CoSe2", "space_group": "Pa-3", "property": "sound speeds, the Debye temperature, and rough estimates of the thermal conductivity", "method": {"name": "Christoffel's equation for sound, starting from the crystal as relaxed in r²SCAN+rVV10", "program": "dft", "run_in": "r²SCAN+rVV10", "by_quantity": ["Debye temperature, longitudinal speed of sound, transverse speed of sound: r²SCAN+rVV10, from the elastic constants"], "in_general": "The elastic constants, from strained cells in the ground state's own method, give the speeds and the Debye temperature. Cahill's model gives the conductivity of a glass, and Slack's formula a rough one for the crystal, with no scattering calculated and the anharmonicity guessed from Poisson's ratio. In our test on 51 measured crystals, with r²SCAN's elastic constants, Slack's was typically off by a factor of 2.6, either way. The ground state's own program gives the stresses. Our own scripts fit the elastic constants to them, and apply the published formulas.", "caveats": ["The ground state's runs didn't search the filling of the open d or f shell, so a state of lower energy, perhaps with a gap, may have been missed."]}, "structure": {"cell": {"a": 5.852}, "sites": [["Co", "4a", 0, 0, 0], ["Se", "8c", 0.3799, 0.3799, 0.3799]], "relaxed_in": "r²SCAN+rVV10", "starting_structure": "a measured one from the Crystallography Open Database"}, "values": {"longitudinal_sound_speed_of_a_polycrystal_in_km/s": 4.91, "shear_sound_speed_of_a_polycrystal_in_km/s": 2.9, "Debye_mean_of_the_sound_speeds_in_km/s": 3.21, "highest_sound_speed_in_any_direction_in_km/s": 4.92, "lowest_sound_speed_in_any_direction_in_km/s": 2.88, "acoustic_impedance_of_a_polycrystal_in_MRayl": 35.3, "Debye_temperature_from_the_elastic_constants_in_K": 374, "least_lattice_thermal_conductivity_at_300_K_by_Cahill's_model_in_W/(m_K)": 0.83, "lattice_thermal_conductivity_at_300_K_by_Slack's_formula_in_W/(m_K)": null}, "notes_on_the_results": {"notes": ["Sound, from the elastic constants by the DFT code's r²SCAN+rVV10: in a polycrystal 4.91 km/s lengthwise and 2.90 in shear, from a bulk modulus of 93.2 GPa, a shear modulus of 60.3 GPa and a density of 7.19 g/cm³. Its acoustic impedance is 35.3 MRayl.", "The three waves' speeds in km/s are 4.90, 2.91 and 2.91 along a. Over all directions they range from 2.88 to 4.92.", "Debye temperature: 374 K, from a mean speed of 3.21 km/s, which is over the single crystal's directions and weights the slowest waves most.", "Cahill's model gives 0.83 W/(m K) at 300 K for the conductivity that its lattice would have as a glass, which is roughly the least that it could have.", "In r²SCAN+rVV10 it is a metal, whose electrons carry and scatter heat, so Slack's estimate is left out."]}, "run_times": {"this_calculation": ["r²SCAN+rVV10 relaxation in a fixed cell for the elastic constants, 3 runs (12 atoms, 12×12×12 k-mesh, spin-polarised): from 2.4 min (3 steps) to 13 min (4 steps) on 16 vCPUs, summing to 23 min."]}}